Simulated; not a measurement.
{"formula": "InS", "space_group": "R3m", "property": "Seebeck coefficient against doping and temperature", "of": {"carriers": "holes"}, "method": {"name": "Boltzmann equation at a constant relaxation time, on HSE06's bands with spin–orbit coupling, as our own script fitted them to its levels and r²SCAN's", "program": "The DFT code and BoltzTraP2 26.3.1", "known_error": "In our only tests with gaps over 1 eV in r²SCAN, on three oxides and TiCoSb, whose gaps reach 2.2 eV, it fell short of all 14 measured coefficients, typically by a third. Our checks add no k-points between the lines that a note describes, so a value can occasionally be off by several times what they show, above all where many bands cross near an edge, as in a supercell."}, "notes": ["Each mass is that of one parabolic band with as many holes and the same conductivity or Seebeck coefficient.", "The values without an axis are for grains of all orientations side by side.", "While one sign of carrier conducts, the coefficient depends on how the relaxation time changes with energy, and not on its length. The second set of values has scattering in proportion to the density of states, which in doped crystals missed measurements by more, nearly always falling short, and sometimes had the wrong sign.", "The highest power factor is sought among the dopings of 10¹⁷ to 10²¹ per cm³ that give the coefficient the carriers' own sign, and leave the Fermi level within 0.5 eV of the gap.", "Doping only moves the Fermi level in the static crystal's bands, which is crude at 10²¹ per cm³. Phonon drag and polarons are left out, and whether the crystal can be so doped or so heated isn't calculated.", "The remaining notes are on the crystal's structure and ground state.", "The gap in r²SCAN+rVV10 is typically 20 to 30% too narrow, by our tests."], "structure": {"cell": {"a": 3.869, "c": 24.354}, "sites": [["In", "3a", 0, 0, 0], ["In", "3a", 0, 0, 0.1146], ["S", "3a", 0, 0, 0.2853], ["S", "3a", 0, 0, 0.4959]], "relaxed_in": "r²SCAN+rVV10", "starting_structure": "a calculated one from the Open Quantum Materials Database"}, "values": {"net_doping_per_cm3": [1e+18, 1e+19, 1e+20, 1e+21], "seebeck_coefficient_microvolt_per_K": {"300 K": [466, 271, 104, 25], "600 K": [555, 358, 172, 49], "900 K": [608, 411, 220, 73]}, "seebeck_coefficient_with_scattering_by_density_of_states_microvolt_per_K": {"300 K": [420, 226, 69, 8], "600 K": [506, 310, 128, 18], "900 K": [557, 360, 170, 30]}, "seebeck_coefficient_by_axis_microvolt_per_K": {"a": {"300 K": [483, 288, 120, 35], "600 K": [581, 384, 198, 68], "900 K": [641, 443, 251, 99]}, "c": {"300 K": [463, 268, 100, 21], "600 K": [550, 353, 167, 42], "900 K": [600, 403, 211, 62]}}, "conductivity_over_relaxation_time_1e18_per_ohm_m_s": {"300 K": [0.064, 0.63, 5.7, 39], "600 K": [0.056, 0.56, 5.3, 38], "900 K": [0.051, 0.51, 4.8, 36]}, "conductivity_over_relaxation_time_by_axis_1e18_per_ohm_m_s": {"a": {"300 K": [0.014, 0.14, 1.5, 16], "600 K": [0.015, 0.15, 1.5, 16], "900 K": [0.015, 0.15, 1.5, 16]}, "c": {"300 K": [0.16, 1.6, 14, 83], "600 K": [0.14, 1.4, 13, 81], "900 K": [0.12, 1.2, 11, 77]}}, "undoped_seebeck_coefficient_microvolt_per_K": {"900 K": -392}, "undoped_seebeck_coefficient_with_scattering_by_density_of_states_microvolt_per_K": {"900 K": -886}, "undoped_seebeck_coefficient_by_axis_microvolt_per_K": {"a": {"900 K": -788}, "c": {"900 K": 28}}, "undoped_conductivity_over_relaxation_time_1e18_per_ohm_m_s": {"900 K": 0.00015}, "undoped_conductivity_over_relaxation_time_by_axis_1e18_per_ohm_m_s": {"a": {"900 K": 0.00012}, "c": {"900 K": 0.00022}}, "undoped_carriers_of_each_sign_per_cm3": {"900 K": 860000000000000.0}, "fermi_level_below_the_valence_band_top_eV": {"300 K": [-0.08, -0.01, 0.08, 0.37], "600 K": [-0.21, -0.09, 0.05, 0.36], "900 K": [-0.37, -0.19, 0.01, 0.35]}, "conductivity_mass_in_electron_masses": {"300 K": [0.44, 0.44, 0.49, 0.73], "600 K": [0.5, 0.5, 0.53, 0.75], "900 K": [0.55, 0.56, 0.58, 0.77]}, "seebeck_mass_in_electron_masses": {"300 K": [0.81, 0.81, 0.81, 0.82], "600 K": [0.81, 0.81, 0.81, 0.83], "900 K": [0.81, 0.81, 0.82, 0.84]}, "highest_power_factor_over_relaxation_time_1e10_W_per_m_K2_s": {"300 K": 6.6, "600 K": 16, "900 K": 26}, "doping_at_that_power_factor_per_cm3": {"300 K": 5e+19, "600 K": 1e+20, "900 K": 3e+20}, "seebeck_coefficient_at_that_power_factor_microvolt_per_K": {"300 K": 148, "600 K": 151, "900 K": 152}, "gap_of_these_bands_eV": 1.65}, "ground_state": {"method": "r²SCAN+rVV10", "program": "dft", "energy_above_hull_meV_per_atom": 14, "magnetic_order": "none"}, "notes_on_the_results": {"notes": ["The bands are r²SCAN's, corrected by a fit to HSE06's own levels at 60 k-points. Near the edges the fit misses a point that is left out of it by about 1 meV, on average.", "The bands have a gap of 1.65 eV, against a gap of 1.24 eV in r²SCAN with spin–orbit coupling.", "Within 0.3 eV of their top, the valence bands have maxima at the zone-boundary point k = (0, 0, 1.5) (one valley). Here k is in the reciprocal axes of the conventional cell. Valleys with a barrier of under 15 meV between them count as one. Where two bands cross, the interpolation can make the crossing look like a valley.", "The sums count the calculated bands' states within 1.2 eV of the band edges, with BoltzTraP2's limit on the Fermi function's argument (fd._FD_XMAX) set to 60. For the second set, our script finds the mean squared velocity at each energy in bins of 0.005 meV, on up to eight randomly shifted k-meshes.", "BoltzTraP2 interpolated the bands from 531 k-points that symmetry leaves distinct, and misses further points near the edges by about 1 meV. The crystal's lattice planes lie up to 8.1 Å apart, so each k-point near a band edge was put on a line of 12 across the zone, at right angles to those planes. As a check, the sums were repeated with lines of half as many, and with a Fourier series that is smoother from one line to the next, each time with other random shifts. That changes the given tables of Seebeck coefficients and conductivities by 1% or less, with a coefficient's size taken as at least 86 μV/K and at most 500.", "The undoped values hang on the gap, and the coefficient above all on the assumption that electrons and holes have the same relaxation time. At 900 K they hold only for a perfect crystal, since a real one's defects can outnumber so few carriers. At 300 and 600 K so few carriers cross the gap that they aren't given.", "The remaining notes are on the crystal's structure and ground state.", "The crystal lies 14 meV per atom above another structure of this formula, a measured one (COD 1540925) in space group Pnnm."]}, "run_times": {"this_property": ["r²SCAN single point, 2 runs (4 atoms): 6 s (100 k-points) and 9 s (432 k-points) on 4 vCPUs (AMD EPYC).", "r²SCAN single point with band energies, 2 runs (4 atoms, 100 k-points): 6 s (bands at 3 k-points) and 9 s (bands at 82 k-points) on 4 vCPUs (AMD EPYC).", "r²SCAN+SOC single point with band energies, 5 runs (4 atoms, 100 k-points): from 8 s (bands at 12 k-points) to 26 s (bands at 62 k-points) on 4 vCPUs (Intel Xeon), summing to 70 s.", "r²SCAN+SOC single point with band energies (4 atoms, 100 k-points, bands at 96 k-points): 15 s on 16 vCPUs (Intel Xeon).", "Gaussian-process model of a hybrid's correction to the bands, 3 runs: 1 s each on 4 vCPUs (AMD EPYC), summing to 3 s.", "HSE06+SOC single point with band energies, 2 runs (4 atoms, 81 k-points, light settings): 83 s (bands at 20 k-points) and 90 s (bands at 28 k-points) on 16 vCPUs (Intel Xeon).", "r²SCAN+SOC single point with band energies, 2 runs (4 atoms, 100 k-points): 23 s (bands at 180 k-points) and 24 s (bands at 179 k-points) on 16 vCPUs (Intel Xeon).", "BoltzTraP2, band interpolation and Boltzmann transport, 3 runs (4 atoms, 4 bands): from 42 s (531 irreducible k-points) to 87 s (405 irreducible k-points) on 4 vCPUs (AMD EPYC), summing to 3.5 min.", "BoltzTraP2, band interpolation and search for valleys (4 atoms, 4 bands, 178 irreducible k-points): 47 s on 4 vCPUs (AMD EPYC).", "Together these used 87 vCPU-minutes."]}}